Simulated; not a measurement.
{"formula": "TiGeSi", "space_group": "C2/c", "property": "surface energy and work function", "of": {"face": "(1 1 -1)", "termination": "Ge, with Si at 0.93 Å beneath it as cut"}, "method": {"name": "r²SCAN on a slab", "program": "dft", "known_error": "In our r²SCAN tests, work functions were 0.2 eV too low on average and up to 0.7 (37 faces of 16 crystals), and five elements' mean surface energies within 21% of measurement; compounds' are untested."}, "notes": ["The surface stress is rough: in our test on one face of a metal, it went from 0.8 to 1.9 N/m with the mesh and the thickness.", "The cut breaks 17.0 Ge–Si (2.78 to 2.84 Å), 17.0 Ti–Ge (2.58 to 2.84 Å), 8.5 Ge–Ge (2.59 Å), 8.5 Ti–Si (2.80 Å), 4.3 Si–Si (2.56 Å) and 4.3 Ti–Ti (3.24 Å) bonds per nm², for the two new faces together.", "The slab is bare and stoichiometric. A learned potential (PET-OMat) chose its cut and starting positions, from which r²SCAN relaxed it. A reconstruction may have been missed, and no other thickness was tried."], "caution": "Some of these results are doubtful; see the notes after them.", "values": {"surface_energy_J_per_m2": 1.34, "work_function_eV": 4.43, "tensile_surface_stress_averaged_over_directions_N_per_m": 1.9, "outer_atoms_move_out_from_slab_middle_A": {"Ge": -0.24}}, "structure": {"cell": {"a": 4.901, "b": 8.438, "c": 4.963, "beta": 119.43}, "sites": [["Ti", "4e", 0, 0.1237, 0.25], ["Ge", "4e", 0, 0.7927, 0.25], ["Si", "4e", 0, 0.4634, 0.25]], "relaxed_in": "r²SCAN", "starting_structure": "an ordered model of a disordered alloy, made by putting other elements into a structure from the Materials Project or the Crystallography Open Database and relaxing it with the learned potential PET-OMat", "slab": {"atoms": 24, "thickness_A": 15.2, "surface_cell": {"a": 4.88, "b": 4.98, "gamma": 75.6}}}, "ground_state": {"method": "r²SCAN", "program": "dft", "energy_above_hull_meV_per_atom": 96, "magnetic_order": "none"}, "notes_on_the_results": {"notes": ["Relaxing moves Ge atoms by up to 1.1 Å, so the values are of a face that has rearranged, and may no longer end as it was cut.", "The remaining notes are on the crystal's structure and ground state.", "Another structure of this formula, one from Alexandria in space group Cmcm, lies 40 meV per atom below the crystal."]}, "run_times": {"this_property": ["The learned potential PET-OMat, first guess at the structure, which DFT may not use (6 atoms): 10 s on 4 vCPUs (AMD EPYC).", "The learned potential PET-OMat, screening and relaxations of candidate slabs, 3 runs (at most 112 atoms): from 33 s (1 face) to 2.3 min (13 faces) on 16 vCPUs, summing to 3.4 min.", "r²SCAN relaxation in a fixed cell, 3 runs (24 atoms, 64 k-points, cell with vacuum): from 24 s (4 steps) to 39 s (7 steps) on 16 vCPUs (AMD EPYC), summing to 97 s.", "r²SCAN single point, 6 runs: from 8 s (6 atoms, 2,160 k-points) to 36 s (24 atoms, 132 k-points, cell with vacuum) on 16 vCPUs (AMD EPYC), summing to 2.3 min.", "Together these used 2.0 vCPU-hours.", "These runs were for 3 cuts of its faces together."]}}